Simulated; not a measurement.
{"formula": "CaSb2O6", "space_group": "P-31m", "property": "dielectric response", "method": {"name": "r²SCAN perturbation theory, at 0 K", "program": "dft", "known_error": "In our tests against measurements, in r²SCAN, electronic permittivities of main-group and closed-shell compounds were typically 4% too high (65 crystals), and static ones under 20 were 4% off (85, mostly measured at room temperature)."}, "notes": ["The indices and the reflectance, at normal incidence, hold well below the gap and above the vibrations, and the polarisability is by Clausius and Mossotti's relation. A single permittivity is a mean over directions, and the single index and the reflectance follow from the mean electronic permittivity. The principal indices are listed lowest first, and the birefringence is their spread.", "Tensors have x along a and y in the plane of a and b, and a Born tensor is that of the atom at its site's listed position, with a row for each direction of the field.", "The listed frequencies are harmonic, at Γ and transverse, with each degenerate set given once. Stability away from Γ wasn't calculated.", "The values leave out spin–orbit coupling.", "The remaining notes are on the crystal's structure and ground state.", "The gap in r²SCAN is typically 20 to 30% too narrow, by our tests."], "structure": {"cell": {"a": 5.257, "c": 5.031}, "sites": [["Ca", "1a", 0, 0, 0], ["Sb", "2d", "1/3", "2/3", 0.5], ["O", "6k", 0.3682, 0, 0.2832]], "relaxed_in": "r²SCAN", "starting_structure": "a measured one from the Crystallography Open Database"}, "values": {"static_permittivity": 8.92, "electronic_permittivity": 3.36, "ionic_permittivity": 5.56, "refractive_index": 1.83, "principal_refractive_indices": [1.711, 1.89, 1.89], "birefringence": 0.179, "reflectance_below_the_gap": 0.086, "electronic_polarisability_Å3_per_formula_unit": 12.7, "static_permittivity_tensor": [[9.81, 0, 0], [0, 9.81, 0], [0, 0, 7.14]], "electronic_permittivity_tensor": [[3.57, 0, 0], [0, 3.57, 0], [0, 0, 2.93]], "born_charges_e": [{"site": "Ca", "mean": 2.63, "tensor": [[2.45, 0, 0], [0, 2.45, 0], [0, 0, 2.97]]}, {"site": "Sb", "mean": 4.31, "tensor": [[4.98, 0, 0], [0, 4.98, 0], [0, 0, 2.98]]}, {"site": "O", "mean": -1.87, "tensor": [[-1.67, 0, -0.35], [0, -2.47, 0], [-0.44, 0, -1.49]]}], "infrared_active_frequencies_cm-1": [193, 193, 290, 309, 524, 555, 575], "permittivity_that_each_adds": [0.94, 1.1, 0.06, 1.55, 1.25, 0.26, 0.4], "other_optical_frequencies_cm-1": [142, 236, 322, 336, 514, 593, 661, 664, 665], "highest_polar_longitudinal_frequency_cm-1": 707}, "ground_state": {"method": "r²SCAN", "program": "dft", "energy_above_hull_meV_per_atom": 0, "magnetic_order": "none"}, "notes_on_the_results": {"notes": ["Of the 5.56 that the ions add to the mean permittivity, 1.55 comes from the vibration at 309 cm⁻¹ (kinetic energy 86% O and 13% Sb), 1.25 from that at 524 cm⁻¹ (87% O and 13% Sb) and 1.10 from that at 193 cm⁻¹ (89% Ca). The lowest vibration that adds 0.1 or more is at 193 cm⁻¹ (62% Ca and 37% O), and adds 0.94. The polar vibrations' mean frequency, weighted by what each adds and taken over inverse squares, is 267 cm⁻¹.", "The lowest optical vibration's kinetic energy is 94% Sb, and the highest one's 96% O.", "The structure's symmetry forbids piezoelectricity."]}, "run_times": {"this_property": ["r²SCAN DFPT Γ-point phonons, permittivity and Born charges with their ground state (9 atoms, 96 k-points, 96-point k-mesh for the field's response in a reduced basis): 2.0 min on 16 vCPUs (AMD EPYC)."]}}